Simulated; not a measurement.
{"formula": "UNi2In", "space_group": "Fm-3m", "property": "optical response and colour of a metal", "method": {"name": "r²SCAN", "program": "dft", "known_error": "In our tests on 21 metals, its reflectance near 633 nm missed the measured one by 4 percentage points in the median, but by 19 to 28 in copper, TiN and AuAl₂, and in an earlier test by 38 in VN."}, "notes": ["The spectrum is that of independent particles, without local fields or spin–orbit coupling. The free electrons' damping isn't calculated, but taken as 0.1 eV. The transitions between bands are smeared by 0.1 eV, and their lifetimes, which would smooth peaks and dips, are left out.", "A reflectance is a flat surface's at normal incidence, and the colour is that of its mirror reflection in daylight. They and ε are means over polarisations. The film is free-standing and has that mean ε, and the sunlight is AM1.5G. The sphere is far smaller than the wavelength, and a value for a range is a mean over photon energy. The dip is the lowest clear local minimum from 390 to 750 nm, and its place is only rough.", "These are the figures of the magnetic order that is given, and can change much with that order. The plasma energy and colour can be far off if the moments are false. Correlation, which makes the electrons of a narrow f band heavier, is left out, so the real plasma energies are probably lower. Its magnetic order, with its orbitals, has less symmetry than the structure, and so adds to any difference between polarisations. Domains, or warmth, would average that part out. r²SCAN misplaces the f levels of uranium, so the transitions from or to them are unreliable.", "The lowest plasmon is taken as the first energy at which ε₁ rises through zero with an ε₂ under 2, or under 5 if that zero is sharp. The strongest peak of energy loss can lie far higher. Over 8 eV ε₁ often grazes zero, so the plasmon can be many eV wide, and another zero could have counted. Its energy hasn't been tested against measurement.", "The remaining notes are on the crystal's structure and ground state.", "A partly filled 5f shell has several states in r²SCAN, and a calculation can end in one that is up to 0.1 eV per atom above the lowest, with another gap and another ranking of the magnetic orders. In our tests, r²SCAN's volumes for metals with moments on uranium ran from 4% too small to 7% too large.", "DFT can miss strong correlation in the 5f bands of uranium, so the real states at the Fermi level may be quite different.", "r²SCAN can give a metal moments that are too large, or that the real one lacks, and can choose the wrong order."], "caution": "The crystal's structure or ground state is in some doubt; see the notes after the results.", "structure": {"cell": {"a": 6.492}, "sites": [["U", "4a", 0, 0, 0], ["Ni", "8c", 0.25, 0.25, 0.25], ["In", "4b", 0.5, 0.5, 0.5]], "relaxed_in": "r²SCAN", "starting_structure": "a calculated one from the Materials Project"}, "values": {"unscreened_plasma_energy_of_free_electrons_eV": 3.13, "polarisation_of_plasmon_and_onset": "in the direction in which the crystal conducts best", "lowest_plasmon_eV": 14.33, "interband_onset_eV": null, "reflectance_percent": {"450 nm": 47, "550 nm": 54, "633 nm": 52, "650 nm": 52}, "permittivity_at_633_nm": {"ε1": -0.26, "ε2": 17}, "dip_in_reflectance": {"wavelength_nm": 610, "reflectance_percent": 51}, "interband_ε2": {"0.5 eV": 96, "0.75 eV": 73, "1 eV": 38, "1.25 eV": 22, "1.5 eV": 18, "2 eV": 17, "3 eV": 9.2, "5 eV": 11}, "plasmonic_quality_−ε1/ε2_at_633_nm": 0.01, "colour_CIELAB": {"L*": 78, "a*": -5, "b*": 6, "C*": 8}, "sunlight_absorbed_by_an_opaque_piece_percent": 41, "daylight_through_a_10_nm_film_percent": 25, "width_of_hyperbolic_range_eV": null, "absorption_of_a_small_sphere_in_water_um2_per_um3": {"400 to 700 nm": 19, "700 to 1350 nm": 6.2}, "mean_interband_ε2_from_800_to_2500_nm": 45}, "ground_state": {"method": "r²SCAN", "program": "dft", "energy_above_hull_meV_per_atom": 103, "magnetic_order": "antiferromagnetic"}, "notes_on_the_results": {"notes": ["The free electrons' plasma energy is 3.13 eV (3.5 along c, 3.0 along b and 3.0 along a). The plasmon is given for light polarised in the direction in which the crystal conducts best. That polarisation's ε₁ first rises through zero at 1.78 eV, but with an ε₂ of 17 that is too damped to count as a plasmon. The lowest zero that is sharp, or has little loss, is the plasmon at 14.33 eV.", "Up to 8 eV, the mean ε₂ of the transitions between bands has a local peak of 13 at 4.4 eV. For light polarised in the direction in which the crystal conducts best, the ε₂ of the transitions between bands is already over 1 at 0.3 eV, the lowest energy that is looked at, so no onset is given. A clear window, in which it stays under 1 just above the plasmon, is looked for only where the plasmon lies under 5 eV.", "At 633 nm, by axis, ε is −2.0 + 17i along a, −2.0 + 17i along b and 3.2 + 18i along c. Depending on the polarisation, the reflectance runs from 49 to 54%, a contrast of 5 points.", "Between 0.5 and 5 eV, a small sphere of it in water absorbs with its most prominent peak at 2.96 eV, where its cross-section for each volume is 30 μm² per μm³ and ε is 0.02 + 9.1i. By 5 eV that cross-section has risen further, to 50. The sphere's plasmon needs ε₁ near −3.5 and a small ε₂.", "From 1.79 eV to 2.19 eV, ε₁ is negative for one polarisation and positive for another, and that is the widest of several such stretches. But to count as hyperbolic it has to be larger in size than ε₂ in both, and no such range is 0.05 eV wide. Within that stretch it comes nearest at 1.92 eV, where ε is −2.1 + 18i along a and 2.5 + 17i along c.", "The order of its spins splits polarisations that the structure makes alike, so its contrast between polarisations and any hyperbolic range may owe something to that order, and aren't given as values.", "The remaining notes are on the crystal's structure and ground state.", "The ground state's moments on uranium are the spins alone, without the orbital moments that spin–orbit coupling brings. The real moments on uranium, and their order, may be quite different, and in many such metals they vanish.", "In its magnetic order, a distortion strains the crystal by up to 1.0%, which is averaged out in the structure that is given."]}, "run_times": {"this_property": ["r²SCAN single point with independent-particle optics (8 atoms, 640 k-points, 85 empty bands, k·p interpolation between the k-points, spin-polarised): 76 min on 4 vCPUs (AMD EPYC)."]}}